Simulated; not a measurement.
{"formula": "Ti4Rh3", "space_group": "R-3", "property": "electric field gradients and quadrupole couplings", "method": {"name": "r²SCAN", "program": "dft", "known_error": "In our tests on 74 crystals, 83 quadrupole couplings of various elements lay typically 10% from the measured ones, and within 25% four times in five, though small ones can be far off."}, "notes": ["The gradients are for atoms at rest. Vzz is the tensor's principal value of largest size. A coupling is the size of eQVzz/h, for the isotope's tabulated quadrupole moment Q (Stone, IAEA, INDC(NDS)-0833, 2021). A site's number counts its element's sites in the structure's order."], "caution": "Some of these results are doubtful; see the notes after them.", "values": {"sites": {"Ti1": {"Vzz_1e21_V_per_m2": 0.38, "asymmetry": 0.0, "Vzz_axis": "along c (towards a neighbouring Ti)", "isotope": "49Ti", "quadrupole_coupling_size_MHz": 2.28, "highest_NQR_line_MHz": 0.489}, "Ti2": {"Vzz_1e21_V_per_m2": 1.6, "asymmetry": 0.0, "Vzz_axis": "along c (towards a neighbouring Ti)", "isotope": "49Ti", "quadrupole_coupling_size_MHz": 9.53, "highest_NQR_line_MHz": 2.04}, "Ti3": {"Vzz_1e21_V_per_m2": 0.19, "asymmetry": 0.83, "Vzz_axis": "at 62° to its shortest bond (to Rh)", "isotope": "49Ti", "quadrupole_coupling_size_MHz": 1.15, "highest_NQR_line_MHz": 0.229}, "Rh": {"Vzz_1e21_V_per_m2": -3.4, "asymmetry": 0.13}}}, "structure": {"cell": {"a": 11.589, "c": 5.351}, "sites": [["Ti", "3a", 0, 0, 0], ["Ti", "3b", 0, 0, 0.5], ["Ti", "18f", 0.0481, 0.2384, 0.1645], ["Rh", "18f", 0.0474, 0.2382, 0.6663]], "relaxed_in": "r²SCAN", "starting_structure": "a calculated one from the Alexandria database"}, "ground_state": {"method": "r²SCAN", "program": "dft", "energy_above_hull_meV_per_atom": 37, "magnetic_order": "none"}, "notes_on_the_results": {"notes": ["At Ti1, a coarser mesh of k-points changes the gradient by 7%.", "At Ti3, a coarser mesh of k-points changes the gradient by 8%.", "At Rh, a coarser mesh of k-points may change the gradient by up to a quarter, or by 0.04 × 10²¹ V/m² where it is small.", "Where the asymmetry is near 1, Vzz's sign and axis say little."]}, "run_times": {"this_property": ["r²SCAN single point with electric field gradients, 2 runs (14 atoms): 9 s (490 k-points) and 23 s (1,080 k-points) on 16 vCPUs (AMD EPYC)."]}}